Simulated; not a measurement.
{"formula": "Sn2SbSe", "space_group": "P4/mmm", "property": "Mössbauer parameters", "of": {"nucleus": "121Sb"}, "method": {"name": "r²SCAN+rVV10", "program": "dft", "known_error": "In our tests its isomer shifts missed 16 measured ones by 0.5 mm/s on average, and its quadrupole couplings missed 83 measured ones of various elements, three of them Sb's, by 10% in the median."}, "notes": ["The parameters are for atoms at rest. Velocities are for the γ ray of 37.13 keV. The coupling is eQVzz, for the ground level's tabulated quadrupole moment Q of −543 mb (Stone, IAEA, INDC(NDS)-0833, 2021).", "The isomer shift is against InSb, from the density at the nucleus by a straight line that is fitted to the measured shifts of 16 sites. In our tests that line put InSb itself at +0.47 mm/s, and not at zero. How well it ranks similar crystals hasn't been tested.", "Spin–orbit coupling is left out, which can move the gradients at and beside Sn and Sb. In our tests it moved some heavy elements' by next to nothing, and Bi's in Bi₂Se₃ by over half."], "caution": "Some of these results are doubtful; see the notes after them.", "structure": {"cell": {"a": 4.25, "c": 6.096}, "sites": [["Sn", "1a", 0, 0, 0], ["Sn", "1d", 0.5, 0.5, 0.5], ["Sb", "1b", 0, 0, 0.5], ["Se", "1c", 0.5, 0.5, 0]], "relaxed_in": "r²SCAN+rVV10", "starting_structure": "a calculated one from the Open Quantum Materials Database"}, "values": {"sites": {"Sb": {"isomer_shift_mm_per_s": -1.02, "quadrupole_coupling_mm_per_s": 0.69}}}, "ground_state": {"method": "r²SCAN+rVV10", "program": "dft", "energy_above_hull_meV_per_atom": 46, "magnetic_order": "none"}, "notes_on_the_results": {"notes": ["At Sb, a coarser mesh of k-points changes the quadrupole coupling by 0.20 mm/s.", "So its gradient, in 10²¹ V/m², isn't given as a value: Vzz = −1.58 along c (towards a neighbouring Sn) and η = 0.", "By Löwdin's projections, Sb's valence shell holds 1.63 s and 3.38 p electrons, of which the p orbital along the axis of Vzz holds 1.14 electrons, and the two across it 1.12 each on average. These counts move charge from anions to cations, so they compare only between sites with like neighbours, and to about 0.03 electron. In our tests an imbalance of under 0.2 electron followed the gradient poorly. In a few test crystals an s electron was worth about −19 mm/s of shift, and a p electron +1."]}, "run_times": {"this_property": ["r²SCAN+rVV10 single point with electric field gradients, 2 runs (4 atoms): 10 s (8,788 k-points) and 17 s (3,528 k-points) on 16 vCPUs.", "r²SCAN+rVV10 single point (4 atoms, 1,936 k-points): 48 s on 4 vCPUs (Intel Xeon).", "Together these used 10 vCPU-minutes."]}}